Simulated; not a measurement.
{"formula": "Li2Ga", "space_group": "Cmcm", "property": "plasma frequency and Fermi velocity", "method": {"name": "r²SCAN", "program": "The DFT code and BoltzTraP2 26.3.1", "known_error": "In our tests on 28 metals, its plasma frequencies missed the measured ones by 13% in the median and were mostly too high, most of all in the magnets Fe and FeSn, at 1.7 and 2.6 times the measured."}, "notes": ["BoltzTraP2 interpolated the bands from 348 irreducible k-points. The sums over the Fermi surface are at 300 K, without spin–orbit coupling. The plasma frequency is Drude's, unscreened. All electrons are taken to have one mean free path λ, which isn't calculated. Correlations that make electrons heavier are left out."], "values": {"plasma_frequency_eV": 5.38, "rms_fermi_velocity_1e5_m_per_s": 8.93, "resistivity_times_mean_free_path_1e-16_ohm_m2": 15.8, "lowest_plasma_frequency_eV": 4.32, "highest_plasma_frequency_eV": 6.29, "resistivity_times_mean_free_path_along_best_axis_1e-16_ohm_m2": 11.7, "resistivity_times_mean_free_path_along_worst_axis_1e-16_ohm_m2": 22.9}, "structure": {"cell": {"a": 4.505, "b": 9.421, "c": 4.315}, "sites": [["Li", "4c", 0, 0.0872, 0.25], ["Li", "4c", 0, 0.7396, 0.25], ["Ga", "4c", 0, 0.4242, 0.25]], "relaxed_in": "r²SCAN", "starting_structure": "a measured one from the Crystallography Open Database"}, "ground_state": {"method": "r²SCAN", "program": "dft", "energy_above_hull_meV_per_atom": 0, "magnetic_order": "none"}, "notes_on_the_results": {"notes": ["The plasma frequency is 6.29 eV along c, 5.36 along a and 4.32 along b, with a root mean square of 5.38. On their own k-mesh, these sums have 0.21 states per eV and atom at the Fermi level.", "The resistivity times λ is 11.7 × 10⁻¹⁶ Ω m² along c, 16.4 along a and 22.9 along b, with a harmonic mean of 15.8."]}, "run_times": {"this_property": ["r²SCAN single point with band energies, 2 runs (6 atoms, 504 k-points): 9 s (bands at 150 k-points) and 11 s (bands at 320 k-points) on 4 vCPUs (AMD EPYC).", "r²SCAN single point with band energies (6 atoms, 504 k-points, bands at 348 k-points): 5 s on 16 vCPUs (AMD EPYC).", "BoltzTraP2, band interpolation and Boltzmann transport, 2 runs (6 atoms, 3 bands): 7 s (150 irreducible k-points) and 7 s (348 irreducible k-points) on 4 vCPUs (AMD EPYC).", "Together these used 3.6 vCPU-minutes."]}}